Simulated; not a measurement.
{"formula": "PtSn", "space_group": "P6_3/mmc", "property": "a structure, formation energy and energy above competing phases from up to four learned potentials", "method": {"name": "a look by learned potentials, starting from the crystal as relaxed in r²SCAN", "program": "UPET 0.3.1; MACE 0.3.16; ASE 3.30", "run_in": "the learned potential PET-MAD", "as_run": ["Learned potentials relaxed the crystal again, with its symmetry kept, so the structure and all values here come from their relaxations and not from DFT's. They give no moments and no gap. This is PET-MAD's structure."], "in_general": "Up to four learned potentials, and not DFT, relax the crystal, its elements and its likeliest competing phases: PET-MAD 1.6 and PET-OMATPES, which learned r²SCAN, and PET-OMat and MACE-MPA-0, which learned PBE. The first that suits it gives the values. None has dispersion or tells magnetic orders apart. For nine in ten dense, nonmagnetic crystals, volume was within 1% of r²SCAN's, and energy above competing phases within 25 meV per atom. ASE relaxes each structure, and our own scripts compare their energies. A gas is taken as a solid, with a fixed correction to r²SCAN's gas in the potentials that learned that functional."}, "notes": ["potential | learned from | space group | volume (Å³ per atom) | formation energy (eV per atom) | height above the lowest mixture (meV per atom)", "Fixed settings of the potentials' relaxations of a crystal and its competing phases, unless a run says otherwise: BFGS moves the atoms and the cell together, in steps of up to 0.15 Å, until the forces are under 0.003 eV/Å or ten energies in a row lie within 0.04 meV per atom. It stops after 300 steps, or fewer in a cell of over 20 atoms, and has then settled only if its energy moved by under 2 meV per atom in the last fifth of those steps."], "structure": {"cell": {"a": 4.137, "c": 5.475}, "sites": [["Pt", "2a", 0, 0, 0], ["Sn", "2c", "1/3", "2/3", 0.25]], "relaxed_in": "r²SCAN", "starting_structure": "a measured one from the Crystallography Open Database"}, "values": {"volume_in_a_learned_potential_at_its_own_relaxed_structure_in_Å³_per_atom": 20.26, "formation_energy_in_a_learned_potential_at_its_own_relaxed_structures_in_eV_per_atom": -0.606, "energy_above_competing_phases_in_a_learned_potential_at_its_own_relaxed_structures_in_meV_per_atom": -86}, "notes_on_the_results": {"notes": ["Learned potentials relaxed the crystal again, with its symmetry kept, so the structure and all values here come from their relaxations and not from DFT's. They give no moments and no gap. This is PET-MAD's structure.", "Relaxed PtSn: space group P6_3/mmc, 4 atoms in the primitive cell, 20.26 Å³ per atom, 12.86 g/cm³", "{\"group\": \"P6_3/mmc\", \"cell\": {\"a\": 4.133, \"c\": 5.479}, \"sites\": [[\"Pt\", \"2a\", 0, 0, 0], [\"Sn\", \"2c\", \"1/3\", \"2/3\", 0.25]]}", "Neighbours: Pt has 2 Pt at 2.74 Å and 6 Sn at 2.75 Å. Sn has 6 Pt at 2.75 Å. The shortest Sn–Sn distance is 3.63 Å.", "PET-MAD | r²SCAN | P6_3/mmc | 20.26 | −0.606 | −86", "PET-OMATPES | r²SCAN | P6_3/mmc | 20.37 | −0.601 | −90", "PET-OMat | PBE | P6_3/mmc | 20.80 | −0.581 | −75", "MACE-MPA-0 | PBE | P6_3/mmc | 20.93 | −0.591 | −80", "Each potential's energies are on its own scale. It relaxed the elements too, and the listed phases that were likeliest to compete: 5 compounds of other formulas. In PET-MAD the energy above these competing phases is −86 meV per atom, which is the height above the mixture.", "In each potential, the lowest mixture is 64% Pt₄Sn₅ (from OQMD, space group P6_3/mmc) and 36% Pt₃Sn₂ (structure by analogy, space group Cmcm), by atoms.", "Relaxing the crystal took 4 steps in PET-MAD, 4 steps in PET-OMATPES (from PET-MAD's result), 4 steps in PET-OMat and 6 steps in MACE-MPA-0."]}, "run_times": {"this_calculation": ["The learned potentials MACE-MPA-0, PET-MAD, PET-OMat and PET-OMATPES, relaxation in each, 10 runs: from 12 s (4 atoms) to 42 s (18 atoms) on 4 vCPUs (AMD EPYC), summing to 4.8 min."]}}